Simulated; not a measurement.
{"formula": "SrTm2S4", "space_group": "Pnma", "property": "surface energy and band edges", "of": {"face": "(1 0 0)", "termination": "Sr, with S at 0.42 Å beneath it as cut"}, "method": {"name": "r²SCAN on a slab, with HSE06 for the band edges that are marked so", "program": "our DFT code", "known_error": "In our tests on ten faces, ionisation energies were on average 0.4 eV off in HSE06 and 0.8 in r²SCAN, and up to 1.1 and 1.7 too low (MgO), and seven faces' affinities 0.3 and 0.4 eV off on average, and up to 0.9 and 1.2; the surface energy is untested."}, "notes": ["The cut breaks 10.8 Sr–S (3.10 to 3.28 Å) and 3.6 Tm–S (2.72 Å) bonds per nm², for the two new faces together.", "The band edges leave out the 4f levels of Tm, which may really lie in the gap and set the ionisation energy or the affinity.", "The slab is bare and stoichiometric. A learned potential (PET-OMat) chose its cut and starting positions, from which r²SCAN relaxed it, with its middle held. A reconstruction may have been missed.", "The remaining notes are on the crystal's structure and ground state.", "Tm is calculated as trivalent, with its 4f electrons held in the core, so their moment and levels are left out. Its PAW file is pslibrary's, regenerated with an added f projector that was set by agreement with VASP.", "Tm's empty 4f level may really lie below the conduction band, and narrow the gap.", "The gap in r²SCAN is usually too narrow, unless a real 4f level lies inside it."], "values": {"surface_energy_J_per_m2": 0.69, "ionisation_energy_eV": 4.85, "electron_affinity_eV": 2.63, "ionisation_energy_hse06_eV": 5.19, "electron_affinity_hse06_eV": 2.46, "gap_at_face_eV": 2.21, "tensile_surface_stress_averaged_over_directions_N_per_m": -0.3, "outer_atoms_move_out_from_slab_middle_A": {"Sr": -0.45}}, "structure": {"cell": {"a": 11.948, "b": 3.932, "c": 14.167}, "sites": [["Sr", "4c", 0.2409, 0.25, 0.163], ["Tm", "4c", 0.0639, 0.25, 0.3894], ["Tm", "4c", 0.082, 0.25, 0.9001], ["S", "4c", 0.0869, 0.25, 0.5769], ["S", "4c", 0.2944, 0.25, 0.8302], ["S", "4c", 0.373, 0.25, 0.5276], ["S", "4c", 0.4745, 0.25, 0.2841]], "relaxed_in": "r²SCAN", "starting_structure": "a calculated one from the Materials Project", "slab": {"atoms": 56, "thickness_A": 23.9, "surface_cell": {"a": 3.93, "b": 14.17, "gamma": 90.0}}}, "ground_state": {"method": "r²SCAN", "program": "our DFT code", "energy_above_hull_meV_per_atom": 0, "magnetic_order_without_4f_moments": "none"}, "run_times": {"this_property": ["The learned potential PET-OMat, first guess at the structure, which DFT may not use (28 atoms): 10 s on 4 vCPUs (Intel Xeon).", "The learned potential PET-OMat, screening and relaxations of candidate slabs, 3 runs (at most 128 atoms): from 66 s (1 face) to 5.2 min (13 faces) on 16 vCPUs, summing to 8.8 min.", "Our DFT code, r²SCAN relaxation in a fixed cell (28 atoms, 10 k-points, cell with vacuum, 5 steps): 70 s on 4 vCPUs (Intel Xeon 6975P-C).", "Our DFT code, r²SCAN relaxation in a fixed cell, 5 runs (cell with vacuum): from 36 s (28 atoms, 10 k-points, 5 steps) to 2.5 min (56 atoms, 10 k-points, 6 steps) on 16 vCPUs (Intel Xeon), summing to 7.8 min.", "Our DFT code, r²SCAN single point, 7 runs (28 atoms): from 23 s (36 k-points) to 82 s (12 k-points, cell with vacuum) on 4 vCPUs (Intel Xeon), summing to 6.3 min.", "Our DFT code, r²SCAN single point, 5 runs (12 k-points, cell with vacuum): from 53 s (56 atoms) to 2.9 min (84 atoms) on 16 vCPUs (Intel Xeon), summing to 8.8 min.", "Our DFT code, r²SCAN single point with band energies, 3 runs (12 k-points, cell with vacuum): from 2.2 min (56 atoms, bands at 21 k-points) to 4.8 min (84 atoms, bands at 15 k-points) on 16 vCPUs (Intel Xeon), summing to 9.8 min.", "Our DFT code, r²SCAN single point with band energies, 2 runs (28 atoms, bands at 1 k-point): 35 s (12 k-points) and 58 s (24 k-points) on 4 vCPUs (Intel Xeon).", "Our DFT code, HSE06 single point (28 atoms, 12 k-points): 98 s on 32 vCPUs (Intel Xeon).", "Our DFT code, HSE06 single point, 2 runs (28 atoms, cell with vacuum): 6.2 min (4 k-points) and 9.5 min (8 k-points) on 16 vCPUs (Intel Xeon).", "Together these used 15 vCPU-hours.", "These runs were for 3 cuts of its faces together."]}}